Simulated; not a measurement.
{"formula": "Zr4ZnC3", "space_group": "P6_3/mmc", "property": "plasma frequency and Fermi velocity", "method": {"name": "r²SCAN", "program": "The DFT code and BoltzTraP2 26.3.1", "known_error": "In our tests on 28 metals, its plasma frequencies missed the measured ones by 13% in the median and were mostly too high, most of all in the magnets Fe and FeSn, at 1.7 and 2.6 times the measured."}, "notes": ["BoltzTraP2 interpolated the bands from 1355 irreducible k-points. The sums over the Fermi surface are at 300 K, without spin–orbit coupling. The plasma frequency is Drude's, unscreened. All electrons are taken to have one mean free path λ, which isn't calculated. Correlations that make electrons heavier are left out."], "values": {"plasma_frequency_eV": 3.03, "rms_fermi_velocity_1e5_m_per_s": 4.25, "resistivity_times_mean_free_path_1e-16_ohm_m2": 24.6, "lowest_plasma_frequency_eV": 1.92, "highest_plasma_frequency_eV": 3.45, "resistivity_times_mean_free_path_along_best_axis_1e-16_ohm_m2": 19.8, "resistivity_times_mean_free_path_along_worst_axis_1e-16_ohm_m2": 48.2}, "structure": {"cell": {"a": 3.34, "c": 25.065}, "sites": [["Zr", "4e", 0, 0, 0.158], ["Zr", "4f", "1/3", "2/3", 0.0525], ["Zn", "2c", "1/3", "2/3", 0.25], ["C", "2a", 0, 0, 0], ["C", "4f", "1/3", "2/3", 0.6112]], "relaxed_in": "r²SCAN", "starting_structure": "a calculated one from the Open Quantum Materials Database"}, "ground_state": {"method": "r²SCAN", "program": "dft", "energy_above_hull_meV_per_atom": 51, "magnetic_order": "none"}, "notes_on_the_results": {"notes": ["The plasma frequency is 3.45 eV in the ab plane and 1.92 along c, with a root mean square of 3.03. On their own k-mesh, these sums have 0.29 states per eV and atom at the Fermi level.", "The resistivity times λ is 19.8 × 10⁻¹⁶ Ω m² in the ab plane and 48.2 along c, with a harmonic mean of 24.6."]}, "run_times": {"this_property": ["r²SCAN single point with band energies, 9 runs (16 atoms, 288 k-points): from 9 s (bands at 48 k-points) to 59 s (bands at 1,355 k-points) on 16 vCPUs, summing to 3.9 min.", "BoltzTraP2, band interpolation and Boltzmann transport, 5 runs (16 atoms): from 4 s (6 bands, 48 irreducible k-points) to 15 s (7 bands, 1,355 irreducible k-points) on 4 vCPUs (Intel Xeon), summing to 34 s.", "Together these used 64 vCPU-minutes."]}}